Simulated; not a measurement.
{"formula": "Na2CuGaF7", "space_group": "C2/c", "property": "vacancy", "of": {"defect": "Cu vacancy", "site": ["Cu", "4b", 0, 0.5, 0], "ends_as": "Na on Cu's site beside a vacancy of Na", "charge": 0}, "method": {"name": "r²SCAN supercell, relaxed in a fixed cell", "program": "dft", "known_error": "In 25 pure metals the vacancy's energy was 0.3 eV from the measured one on average and up to 1.1 eV off, and five vacancies other than O's in compounds with a gap were 0.2 to 1.1 eV too low; no alloy or metallic compound was checked, and of magnetic compounds only two oxides, whose O vacancies were 0.3 and 0.9 eV too high."}, "notes": ["It is in an antiferromagnetic supercell of 132 atoms that repeats every 12.3 Å.", "In the compound the chemical potential of Cu is at most its element's, and wherever it is lower, the vacancy costs less by as much.", "Only the neutral defect was calculated, though in a crystal with a gap a charged one may cost less.", "An element's sites are numbered in the order in which the structure lists them.", "The remaining notes are on the crystal's structure and ground state.", "r²SCAN can choose the wrong magnetic order, or give one to a crystal that really has none."], "caution": "Some of these results are doubtful; see the notes after them.", "values": {"formation_energy_with_its_atom_put_in_its_element_eV": 1.96, "the_same_with_no_atom_moved_eV": 5.2, "element_as": "fcc Cu (space group Fm-3m)", "change_of_net_moment_muB": null}, "structure": {"cell": {"a": 12.257, "b": 7.284, "c": 12.824, "beta": 109.76}, "sites": [["Na", "4a", 0, 0, 0], ["Na", "4e", 0, 0.2256, 0.25], ["Na", "8f", 0.2492, 0.4607, 0.256], ["Cu", "4b", 0, 0.5, 0], ["Cu", "4c", 0.25, 0.25, 0], ["Ga", "4d", 0.25, 0.25, 0.5], ["Ga", "4e", 0, 0.7542, 0.25], ["F", "8f", 0.045, 0.0558, 0.673], ["F", "8f", 0.0527, 0.4346, 0.6788], ["F", "8f", 0.0899, 0.3139, 0.4605], ["F", "8f", 0.1229, 0.3254, 0.0454], ["F", "8f", 0.1579, 0.2384, 0.8467], ["F", "8f", 0.2038, 0.023, 0.5387], ["F", "8f", 0.2103, 0.1903, 0.3462]], "relaxed_in": "r²SCAN", "starting_structure": "a calculated one from the Materials Project"}, "ground_state": {"method": "r²SCAN", "program": "dft", "energy_above_hull_meV_per_atom": 10, "magnetic_order": "antiferromagnetic"}, "notes_on_the_results": {"notes": ["Of the sites that DFT relaxed, the cheapest is Cu1. In the unrelaxed cell, electrons or holes crowd the bands, for which our own rough estimate has taken 0.65 eV off. Without such corrections, relaxing gains 3.28 eV.", "Relaxing moves the nearest atoms: 6 F by 0.02 to 0.27 Å outwards. One Na atom moves into the empty site and leaves its own, so the defect is an antisite beside a vacancy of Na. The distances that shorten by 0.4 Å or more, to under 3.6 Å, are 1 F–Na from 2.63 to 2.09 Å, 1 F–Na from 5.39 to 2.12 Å, 1 F–Na from 4.84 to 2.14 Å, 1 F–Na from 3.52 to 2.14 Å, 1 F–Na from 2.79 to 2.22 Å, 1 Na–Na from 6.49 to 3.31 Å and 6 more, which may include new bonds.", "It has a net moment of 2.13 μB. This cell's electrons don't divide between the spins in whole numbers, as a lone defect's would, so its moment is unsure. The crystal's gap in r²SCAN is 1.21 eV, and the vacancy leaves 9.0 empty states in it, about 0.7 eV above the valence band, and 2.0 holes in the valence band or near it. Further empty levels lie down to about 0.2 eV under the conduction band. Electrons or holes crowd the band of so small a cell, and an estimate of that, 0.61 eV, has been taken off the energy. Even so, the vacancy's energy can lie 0.5 eV from a lone one's.", "Many real oxides, nitrides and halides trap a hole on one or two anions beside a cation's vacancy, and a functional without exact exchange tends to spread it. So such a vacancy's empty levels may lie much deeper in the gap, and nothing here shows that it is a shallow acceptor.", "A learned potential (PET-OMat) gave DFT its first guesses, and found no other low minimum by pushing the atoms around this vacancy. Eight further starting structures for DFT had a new bond between two of the vacancy's anions. Those gave no clearly lower form. The potential also relaxed nearby atoms of other elements into the empty site. Only its lowest result was a further starting structure for DFT, with one Na moved in from 3.8 Å away. That led to the lowest form. No run began with a new bond between the anions around the site that the Na left, which might lower the form with the moved Na. A form with the site still empty could persist behind a barrier, which wasn't calculated. Such a starting structure might lower another site too. Such a search can miss a still lower form. Also relaxed: Cu2, 0.93 eV higher (its largest move is Na's 0.66 Å and its shortest new contact is F–Na at 2.24 Å); Cu1 from its first guess, 0.97 eV higher (its largest move is Na's 0.60 Å and its shortest new contact is F–Na at 2.22 Å). Part of that comparison is only on the relaxation's coarser k-points.", "The remaining notes are on the crystal's structure and ground state.", "Without a U, the gap in r²SCAN of a compound with moments on an open d shell can be several times too narrow."]}, "run_times": {"this_property": ["The learned potential PET-OMat, relaxations of a supercell with a vacancy (131 atoms, 2 defect positions): 8.7 min on 16 vCPUs (AMD EPYC).", "r²SCAN relaxation in a fixed cell, 12 runs (131 atoms, 8 k-points, spin-polarised): from 3.3 min (7 steps) to 8.9 min (14 steps) on 16 vCPUs, summing to 74 min.", "r²SCAN single point, 17 runs (spin-polarised): from 25 s (44 atoms, 24 k-points) to 6.7 min (131 atoms, 18 k-points) on 16 vCPUs, summing to 42 min.", "r²SCAN relaxation in a fixed cell, 2 runs (8 k-points, spin-polarised): 7.7 min (131 atoms, 7 steps) and 28 min (132 atoms, 8 steps) on 16 vCPUs (Intel Xeon).", "r²SCAN single point, 4 runs (spin-polarised): from 2.5 min (131 atoms, 8 k-points) to 14 min (131 atoms, 18 k-points) on 16 vCPUs (Intel Xeon), summing to 33 min.", "Together these used 52 vCPU-hours.", "Its runs, timed or not, include those on the perfect crystal, but not any shared ones behind its element's energy.", "Besides those, the learned potential PET-OMat, relaxations with an atom of another element moved into the empty site: 21 min on 16 vCPUs (AMD EPYC), for 64 vacancies at once."]}}